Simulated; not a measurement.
{"formula": "Rb4Cd3SnBr12", "space_group": "Im-3m", "property": "Bader charges", "method": {"name": "r²SCAN+rVV10, with Bader's analysis of the density", "program": "our DFT code", "known_error": "In our tests on over 100 crystals, our DFT code's and VASP's mean charges of an element differed by 0.01 e in the median, and by about 0.3 e at most, in perchlorates, where our DFT code's match a calculation with all the electrons."}, "notes": ["A Bader charge is not an oxidation state: in a salt it's usually smaller, and in an alloy it also counts how the atoms share the space.", "Our own script averages the atoms' charges, and gives any maximum of the density on a bond between two like atoms of a non-metal or metalloid to those atoms.", "The values leave out spin–orbit coupling.", "The remaining notes are on the crystal's structure and ground state.", "The gap of a halide in r²SCAN+rVV10 is typically 25 to 35% too narrow, by our tests."], "values": {"mean_charges_e": {"Rb": 0.89, "Cd": 1.08, "Sn": 1.24, "Br": -0.67}, "mean_basin_volumes_Å3": {"Rb": 32.4, "Cd": 16.6, "Sn": 20.5, "Br": 39.7}}, "structure": {"cell": {"a": 11.063}, "sites": [["Rb", "8c", 0.25, 0.25, 0.25], ["Cd", "6b", 0, 0.5, 0.5], ["Sn", "2a", 0, 0, 0], ["Br", "12d", 0.25, 0, 0.5], ["Br", "12e", 0.2567, 0, 0]], "relaxed_in": "r²SCAN+rVV10", "starting_structure": "a calculated one from the Alexandria database"}, "ground_state": {"method": "r²SCAN+rVV10", "program": "our DFT code", "energy_above_hull_meV_per_atom": 51, "magnetic_order": "none"}, "run_times": {"this_property": ["Our DFT code, r²SCAN+rVV10 single point with Bader charges (20 atoms, 4×4×4 k-mesh): 49 s on 4 vCPUs (Intel Xeon)."]}}